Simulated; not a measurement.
{"formula": "NiCuZnGa", "space_group": "F-43m", "property": "relaxed structure and formation energy", "method": {"name": "r²SCAN", "program": "dft", "known_error": "On alloys and other crystals with few anions or none in our tests, it missed measured formation enthalpies by 0.05 eV per atom and volumes by 1.5% on average. Its competing phases and elements may have used any of our builds. Put on one zero, their energies agreed within 0.13 meV per atom in nine of ten, but about one magnetic run in fifty ended in another state."}, "notes": ["A learned potential took the relaxation's first steps, and DFT finished it. No distortion of lower symmetry was looked for, except any that an order of spins or orbitals brings, so the crystal may be unstable against one.", "The hull is built from a list of measured and predicted phases of these elements, in the same method. Most of those were relaxed by a learned potential and then loosely by DFT, which in a few left the potential's cell as it was.", "In our tests the cohesive energies of 22 transition metals missed by 0.4 eV per atom on average, and a compound carries its elements' errors in proportion.", "The states at the Fermi level are averaged over about 0.1 eV.", "Our list of phases has no other structure of this formula, so none was compared."], "values": {"formation_energy_eV_per_atom": -0.215, "energy_above_hull_meV_per_atom": 55, "cohesive_energy_eV_per_atom": 3.43, "band_gap_eV": 0.0, "states_at_fermi_level_per_eV_per_atom": 0.32, "unenhanced_sommerfeld_coefficient_mJ_per_K2_per_mol_of_atoms": 0.76, "density_g_per_cm3": 8.76, "volume_Å3_per_atom": 12.2, "magnetic_order": "none", "dimensions_of_bonding": 3, "is_polar": false, "nearest_neighbours_Å": {"Cu–Zn": 2.51, "Ni–Ga": 2.51, "Ni–Zn": 2.51}, "neighbours": {"Ni": "4 Zn at 2.51 Å, 4 Ga at 2.51 Å and 6 Cu at 2.90 Å", "Cu": "4 Zn at 2.51 Å, 4 Ga at 2.51 Å and 6 Ni at 2.90 Å", "Zn": "4 Cu at 2.51 Å, 4 Ni at 2.51 Å and 6 Ga at 2.90 Å", "Ga": "4 Ni at 2.51 Å, 4 Cu at 2.51 Å and 6 Zn at 2.90 Å"}, "lowest_mixture_of_other_formulas": [{"formula": "Ni3ZnGa3", "space_group": "Ia-3d", "share_of_atoms": 0.583, "formation_energy_eV_per_atom": -0.393, "structure_is_from": "the Materials Project"}, {"formula": "Cu3Zn", "space_group": "Pm-3m", "share_of_atoms": 0.246, "formation_energy_eV_per_atom": -0.076, "structure_is_by_analogy": true}, {"formula": "Cu5Zn8", "space_group": "I-43m", "share_of_atoms": 0.171, "formation_energy_eV_per_atom": -0.126, "structure_is_from": "the Materials Project"}], "energy_above_that_mixture_meV_per_atom": 55}, "structure": {"cell": {"a": 5.8}, "sites": [["Ni", "4a", 0, 0, 0], ["Cu", "4b", 0.5, 0.5, 0.5], ["Zn", "4c", 0.25, 0.25, 0.25], ["Ga", "4d", 0.75, 0.75, 0.75]], "relaxed_in": "r²SCAN", "before_relaxation": {"source": "a calculated one from the Open Quantum Materials Database", "space_group": "F-43m", "cell": {"a": 5.856}, "sites": [["Ni", "4a", 0, 0, 0], ["Cu", "4b", 0.5, 0.5, 0.5], ["Zn", "4c", 0.25, 0.25, 0.25], ["Ga", "4d", 0.75, 0.75, 0.75]]}}, "notes_on_the_results": {"notes": ["The formation energy is relative to ferromagnetic fcc Ni, fcc Cu, hcp Zn and α-Ga.", "No lower state came from starting with parallel or opposed spins."]}, "run_times": {"relaxation_and_ground_state": ["The learned potential PET-OMat, first guess at the structure, which DFT may not use (4 atoms): 11 s on 4 vCPUs (AMD EPYC).", "r²SCAN single point, 8 runs: from 4 s (4 atoms, 9×9×9 k-mesh, spin-polarised, light settings) to 21 s (8 atoms, 432 k-points, spin-polarised, light settings) on 4 vCPUs (AMD EPYC), summing to 70 s.", "r²SCAN relaxation, 2 runs (4 atoms, 5 steps): 7 s (9×9×9 k-mesh) and 16 s (16×16×16 k-mesh) on 4 vCPUs (AMD EPYC).", "r²SCAN single point with band energies (4 atoms, 1,024 k-points, bands at 145 k-points): 8 s on 4 vCPUs (AMD EPYC).", "Together these used 7.5 vCPU-minutes."]}}